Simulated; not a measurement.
{"material": "amorphous Hf₅₂Si₃₂La₁₆ oxynitride with 20% N", "nominal_atomic_percent": {"Hf": 18.94, "La": 5.83, "N": 12.72, "O": 50.86, "Si": 11.66}, "how_its_cells_were_made": "The learned potential PET-MAD-S 1.6 cooled 6 melts of about 97 atoms (starting temperature 4100 to 4500 K) at 91 to 99 K/ps, with its pressure corrected to DFT's, to 45% of their starting temperature, and then to 300 K in a few ps. VASP, in r²SCAN+rVV10 without spin, then relaxed each glass's atoms and volume at 0 K. Springs kept the hot anions from pairing. So fast a quench leaves more disorder than a real glass has, and the composition may really crystallise or unmix.", "cell": "Number 5 of 6. One cell's values scatter about the glass's.", "atoms_in_the_cell": {"Hf": 19, "La": 5, "N": 13, "O": 50, "Si": 12}, "structure": {"method": "A learned potential's quench, last relaxed in r²SCAN+rVV10 by our DFT code.", "cubic_cell_side_angstrom": 10.947, "positions_angstrom": {"Hf": [[10.35, 0.56, 7.96], [10.46, 9.85, 1.46], [8.28, 2.85, 6.0], [0.81, 1.88, 0.25], [8.89, 6.6, 0.88], [10.8, 8.02, 9.58], [1.11, 5.41, 1.59], [2.42, 5.39, 5.08], [6.65, 1.39, 8.3], [10.18, 5.46, 6.01], [6.49, 4.39, 0.79], [5.01, 7.16, 5.96], [5.44, 9.12, 8.41], [7.97, 9.76, 10.01], [7.53, 5.24, 3.81], [5.54, 10.87, 5.6], [3.07, 0.86, 8.53], [2.06, 8.33, 4.11], [7.48, 8.48, 3.82]], "La": [[4.04, 2.99, 3.14], [9.46, 3.91, 9.39], [4.76, 6.85, 2.45], [4.97, 4.0, 7.12], [0.49, 0.43, 4.32]], "N": [[2.29, 6.28, 0.07], [10.44, 6.54, 2.17], [0.7, 6.75, 4.77], [0.41, 0.6, 1.83], [0.93, 8.84, 0.13], [3.39, 5.95, 6.9], [1.0, 4.33, 6.12], [1.31, 7.92, 7.95], [5.82, 4.64, 2.66], [8.91, 7.15, 4.47], [2.69, 1.84, 10.34], [3.6, 7.15, 4.51], [10.63, 1.76, 9.58]], "O": [[7.19, 3.3, 8.09], [9.23, 4.35, 4.66], [2.72, 2.33, 7.19], [1.96, 2.17, 4.62], [0.26, 1.66, 6.44], [6.31, 6.82, 4.42], [7.03, 10.32, 8.25], [10.65, 9.9, 6.48], [4.94, 3.01, 0.6], [4.0, 10.21, 9.65], [8.2, 4.95, 1.79], [7.24, 7.99, 8.92], [7.21, 10.57, 4.53], [2.77, 9.98, 3.1], [8.97, 1.51, 4.38], [2.13, 7.41, 2.24], [6.83, 4.1, 5.36], [8.99, 6.28, 7.75], [8.93, 0.11, 0.46], [7.95, 2.86, 0.25], [6.34, 1.63, 6.21], [1.52, 10.63, 8.09], [4.83, 2.2, 8.97], [9.57, 3.85, 7.12], [6.0, 9.21, 10.64], [9.16, 8.5, 0.16], [0.08, 8.88, 3.31], [2.06, 9.62, 5.68], [3.98, 4.08, 5.06], [3.72, 8.55, 0.71], [4.61, 0.65, 3.95], [2.41, 4.75, 2.93], [8.86, 10.05, 2.92], [8.59, 1.27, 7.46], [6.89, 0.74, 10.34], [7.35, 1.19, 2.22], [4.72, 0.06, 7.46], [7.39, 7.55, 2.07], [4.58, 10.9, 1.36], [9.77, 9.72, 8.98], [5.36, 9.19, 3.26], [6.0, 8.94, 6.19], [3.72, 4.38, 9.59], [10.29, 6.21, 10.32], [3.9, 7.13, 9.22], [3.88, 8.46, 7.24], [7.61, 5.61, 9.99], [6.23, 6.15, 7.51], [0.45, 3.76, 0.71], [5.1, 5.85, 0.23]], "Si": [[10.42, 7.31, 3.69], [8.13, 0.47, 3.48], [1.49, 2.71, 6.12], [4.58, 9.82, 0.16], [7.81, 1.3, 0.63], [1.15, 9.4, 7.01], [4.0, 2.87, 10.24], [2.9, 7.25, 7.85], [4.31, 10.37, 2.9], [3.75, 5.88, 10.28], [2.19, 7.91, 0.69], [7.54, 6.45, 8.49]]}}, "density": {"method": "The volume that VASP's r²SCAN+rVV10 gave after the learned potential's quench.", "known_error": "It was 4% from the measured density (root mean square) in 45 oxide glasses and dense films.", "g_per_cm3": 6.84}, "thermal_conductivity": {"method": "Calculated by the harmonic theory of Allen and Feldman, in r²SCAN+rVV10 without spin, by our plane-wave PAW DFT code. That relaxed the cell's atoms again at its volume, to 0.003 eV/Å, and found its force constants by perturbation theory, at 500 eV and Γ. They were interpolated to 4×4×4 wavevectors, with the long-ranged forces of the Born charges. A mode's diffusivity sums its couplings to the others by the heat flux, and we gave that sum's delta function a Gaussian's standard deviation of 1.2 meV, which is four spacings of the lower half of the modes. The modes have Bose–Einstein statistics, and the structure is frozen at every temperature. Anharmonicity, the long free paths of sound waves, any electrons' heat and a film's interfaces are left out.", "known_error": "It usually reads low, and it failed its check on films. For about 55 bulk oxide glasses at room temperature, it gave a median 0.8 of the measured value, and 0.65 to 1.1 for eight in ten. About a quarter of those were measured as diffusivities, which we multiplied by our own heat capacities. For 19 oxide and nitride films the median was 0.8 too, but that range was 0.5 to 1.6, and it predicted the changes between one laboratory's films no better than assuming none. In–Zn and In–Ga–Zn oxides read 0.45 to 0.75, and no oxide of Hf or Zr could be checked. Other temperatures are nearly unchecked, and the cold values can be much lower still, as Si₃N₄'s was at 100 K.", "at_300_k_w_per_m_k": 0.637, "along_x_y_and_z_at_300_k_w_per_m_k": [0.613, 0.643, 0.655], "by_temperature_w_per_m_k": {"100 K": 0.325, "150 K": 0.439, "200 K": 0.525, "250 K": 0.589, "300 K": 0.637, "400 K": 0.7, "500 K": 0.737, "600 K": 0.76}}, "dielectric_response": {"method": "Perturbation theory in r²SCAN+rVV10 by our DFT code, on a shifted 2×2×2 mesh, with the ions' part from the harmonic modes at Γ. One soft mode can dominate that part in a cell.", "known_error": "These weren't themselves checked against measurements. In 356 oxide cells both constants were a median 2% above those of a method in VASP, whose static constant erred by about 25% against measured oxides. That one was 1.6 to 1.8 times too high for five of nine films with much La or Zr, and only 0.4 to 0.6 of the four highest measured constants, those of Nb₂O₅, SrTa₂O₆, LaLuO₃ and a bismuth borate.", "electronic_dielectric_constant": 4.08, "static_dielectric_constant": 14.3, "mean_born_charges_e": {"Hf": 4.64, "La": 4.16, "N": -2.76, "O": -2.28, "Si": 3.42}}, "run_times": ["r²SCAN+rVV10 relaxation, perturbation theory with a field and Allen–Feldman sums in our DFT code (99 atoms): 723 s on 16 vCPUs (AMD EPYC)."]}